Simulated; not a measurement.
{"formula": "TiVO3", "space_group": "R3c", "property": "lattice thermal conductivity", "of": {"temperature_K": 300}, "method": {"name": "the phonons' Boltzmann equation with three-phonon, four-phonon and isotope scattering but none by spins, and wave-like tunnelling between branches, on forces from r²SCAN+U", "program": "The DFT code, phono3py 4.13 and FourPhonon 1.3, with our own scripts for the force constants", "known_error": "In our test of r²SCAN near 300 K on 44 crystals that are bonded in three dimensions, it lay typically 13% above single crystals' measured values and 50% above polycrystals', and one in ten was off by a factor of 2. None of those was a metal or a magnet, or held hydrogen."}, "notes": ["The crystal is taken as perfectly ordered, and any mixing of its elements on one kind of site, as in a solid solution, would usually lower the conductivity, and greatly if their masses differ widely.", "The conductivity is a mean over directions, for the perfect lattice as it is at 0 K, whether or not that survives to this temperature.", "The force constants were fitted to the forces in 142 randomly displaced supercells, with Born charges found by perturbation theory with PBEsol+U, on the crystal as relaxed in that, with a U of 2.4 eV on V.", "The forces are those of the antiferromagnetic state that was calculated, at 0 K. Heat that the spins carry is left out, and so is their scattering of phonons. That scattering would lower the lattice's part, above all where the spins are disordered. In our test at 300 K, MnF₂, MnO and MnTe, and NiO and Fe₂O₃ with a U, came out at 0.7 to 1.4 times their measured conductivities, but Cr₂O₃ at 3.4 times.", "The strongest bonds set the cubic forces' share, which says little of a loosely held atom.", "The carriers' medians are weighted by the heat that each mode carries, and that of the free path needn't be the product of the other two. These medians follow whichever modes still carry the heat, so more scattering can raise them.", "Branches are counted from the lowest at each wavevector.", "The phonons' mesh has 1,089 wavevectors, and a listed mode's share of the heat is that of all its equivalent wavevectors together. The modes nearest Γ also stand for the longer waves that the mesh misses, so their shares, and those of the lowest frequencies, depend on the mesh.", "Tunnelling between branches is in the conductivity, and is left out of the shares of the heat and of the medians.", "The grains' walls are taken to scatter every phonon. The values by axis within one grain have the bulk crystal's tunnelling.", "The heat capacity and the diffusivity too are the vibrations' alone.", "Wavevectors q are in the reciprocal axes of the conventional cell.", "The remaining notes are on the crystal's structure and ground state.", "In our tests on oxides, the gap in r²SCAN with a U missed measured ones by 0.5 eV on average, and was about as often too wide as too narrow.", "r²SCAN+U can choose the wrong magnetic order, or give one to a crystal that really has none."], "caution": "The crystal's structure or ground state is in some doubt; see the notes after the results.", "values": {"conductivity_W_per_m_K": 15, "conductivity_by_axis_W_per_m_K": {"a": 14, "b": 14, "c": 17}, "isotopically_pure_conductivity_W_per_m_K": 15, "conductivity_in_100_nm_grains_W_per_m_K": 9.6, "conductivity_by_axis_within_one_100_nm_grain_W_per_m_K": {"a": 9.1, "b": 9.1, "c": 11}, "frequency_below_which_heat_is_carried_in_100_nm_grains_cm-1": {"50%": 136, "90%": 265}, "percent_of_heat_by_the_lowest_three_branches_in_100_nm_grains": 72, "lattice_thermal_diffusivity_mm2_per_s": 4.9, "isochoric_heat_capacity_MJ_per_m3_K": 3.03, "heat_carriers": {"median_free_path_nm": 36, "median_speed_km_per_s": 4.0, "median_lifetime_ps": 7.6, "percent_of_heat_capacity_that_carries_half_the_heat": 1.3}, "frequency_below_which_heat_is_carried_cm-1": {"50%": 107, "90%": 240}, "percent_of_heat_by_frequency_cm-1": {"0 to 50": 16, "50 to 100": 32, "100 to 150": 24, "150 to 200": 12, "200 to 250": 7, "250 to 300": 4, "over 300": 4}, "percent_of_heat_by_branch": {"1": 32, "2": 22, "3": 28, "4": 2, "5": 2, "6": 2, "7 to 30": 13}, "modes_that_carry_the_most_heat": [{"branch": 3, "at": "q = (1/11, 0, 0)", "equivalent_wavevectors": 6, "frequency_cm-1": 56, "speed_km_per_s": 8.1, "lifetime_ps": 39, "percent_of_heat": 6.2}, {"branch": 2, "at": "q = (0, 1/11, 1/3)", "equivalent_wavevectors": 6, "frequency_cm-1": 45, "speed_km_per_s": 4.2, "lifetime_ps": 79, "percent_of_heat": 3.4}, {"branch": 1, "at": "q = (1/11, 0, 0)", "equivalent_wavevectors": 6, "frequency_cm-1": 28, "speed_km_per_s": 4.1, "lifetime_ps": 82, "percent_of_heat": 3.4}, {"branch": 3, "at": "q = (0, 0, 1/3)", "equivalent_wavevectors": 2, "frequency_cm-1": 64, "speed_km_per_s": 8.0, "lifetime_ps": 46, "percent_of_heat": 3.2}, {"branch": 1, "at": "q = (1/11, 0, 1/3)", "equivalent_wavevectors": 6, "frequency_cm-1": 43, "speed_km_per_s": 4.0, "lifetime_ps": 80, "percent_of_heat": 3.2}, {"branch": 3, "at": "q = (1/11, 0, 1/3)", "equivalent_wavevectors": 6, "frequency_cm-1": 86, "speed_km_per_s": 8.0, "lifetime_ps": 15, "percent_of_heat": 2.3}, {"branch": 2, "at": "q = (1/11, 0, 0)", "equivalent_wavevectors": 6, "frequency_cm-1": 32, "speed_km_per_s": 4.7, "lifetime_ps": 33, "percent_of_heat": 1.8}, {"branch": 3, "at": "q = (0, 1/11, 1/3)", "equivalent_wavevectors": 6, "frequency_cm-1": 88, "speed_km_per_s": 8.1, "lifetime_ps": 10, "percent_of_heat": 1.6}], "heat_capacity_weighted_anharmonic_linewidth_percent_of_frequency": 1.3, "cubic_forces_at_classical_thermal_displacements_percent_of_harmonic": 17, "four_phonon_percent_of_heat_carrying_phonons_scattering": 3, "tunnelling_percent_of_conductivity": 2}, "structure": {"cell": {"a": 5.079, "c": 13.973}, "sites": [["Ti", "6a", 0, 0, 0], ["V", "6a", 0, 0, 0.2003], ["O", "18b", 0.0122, 0.3689, 0.2685]], "relaxed_in": "r²SCAN+U (U = 1.4 eV on Ti and 1 eV on V)", "starting_structure": "a calculated one from the Materials Project"}, "ground_state": {"method": "r²SCAN+U", "program": "dft", "energy_above_hull_meV_per_atom": 16, "magnetic_order": "antiferromagnetic"}, "notes_on_the_results": {"notes": ["The conductivity would be 3% higher without four-phonon scattering, and unchanged in the relaxation-time approximation.", "Our own correction for the longest sound waves, which phono3py's mesh samples poorly, gives 12% of the conductivity.", "Tunnelling isn't calculated again for the mean values without four-phonon scattering, with one isotope of each element and in grains, but is held at 0.36 W/(m K).", "By the fitted force constants, the lowest optical mode at Γ is 217 cm⁻¹, moving the atoms mostly perpendicular to c, with 55% of its kinetic energy on Ti and 36% on V; and the lowest mode of the waves that double the cell, at q = (0, 1/2, 1), is 132 cm⁻¹, with 47% of its kinetic energy on Ti, 29% on V and 24% on O.", "A separate calculation of its harmonic spectrum, by frozen waves, found no imaginary mode at its own wavevectors.", "The remaining notes are on the crystal's structure and ground state.", "The crystal lies 16 meV per atom above another structure of this formula, one from the Materials Project in space group R-3."]}, "run_times": {"this_property": ["Drawing of randomly displaced supercells: 1 s on 4 vCPUs (AMD EPYC).", "r²SCAN+U single point, 146 runs (spin-polarised): from 12 s (30 atoms, 18 k-points) to 75 s (50 atoms, 50 k-points) on 16 vCPUs, summing to 54 min.", "PBEsol+U single point, 6 runs (10 atoms, spin-polarised): from 7 s (4×4×4 k-mesh, light settings) to 33 s (8×8×8 k-mesh) on 4 vCPUs (AMD EPYC), summing to 88 s.", "PBEsol+U search for the lowest filling of the orbitals, 2 runs (10 atoms, 3×3×3 k-mesh, spin-polarised, light settings): 3 to 5 s each on 4 vCPUs (AMD EPYC).", "PBEsol+U relaxation (10 atoms, 6×6×6 k-mesh, spin-polarised, 6 steps): 11 s on 16 vCPUs (AMD EPYC).", "PBEsol+U single point with band energies (10 atoms, 432 k-points, bands at 248 k-points, spin-polarised): 24 s on 16 vCPUs (AMD EPYC).", "PBEsol+U single point with band energies, 2 runs (10 atoms, 432 k-points, spin-polarised): 25 s (bands at 70 k-points) and 26 s (bands at 37 k-points) on 4 vCPUs (AMD EPYC).", "PBEsol+U DFPT permittivity and Born charges with their ground state (10 atoms, 6×6×6 k-mesh, 6×6×6 k-mesh for the field's response in a reduced basis, 800-point k-mesh for the sum of the electric susceptibility, spin-polarised): 2.8 min on 16 vCPUs (AMD EPYC).", "phono3py and FourPhonon, phonon Boltzmann transport with three-phonon scattering and randomly sampled four-phonon processes, after a fit of force constants to given forces (10 atoms, 1,089 three-phonon q-points): 4.0 min on 16 vCPUs (Intel Xeon).", "Together these used 17 vCPU-hours."]}}